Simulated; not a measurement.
{"material": "amorphous W₅₈Ir₃₇Fe₅", "nominal_atomic_percent": {"Fe": 5.0, "Ir": 37.0, "W": 58.0}, "how_its_cells_were_made": "The learned potential PET-OMat-S 1.0 cooled 6 melts of about 100 atoms (starting temperature 2700 to 3100 K) at 22 to 73 K/ps, with its pressure corrected to DFT's, to 45% of their starting temperature, and then to 300 K in a few ps. VASP, in r²SCAN at one k-point, with collinear spin from a ferromagnetic start, then relaxed each glass's atoms and volume at 0 K. So fast a quench leaves more disorder than a real glass has, and the composition may really crystallise or unmix.", "cell": "Number 2 of 6. One cell's values scatter about the glass's.", "atoms_in_the_cell": {"Fe": 5, "Ir": 38, "W": 59}, "structure": {"method": "A learned potential's quench, relaxed in r²SCAN by VASP.", "cubic_cell_side_angstrom": 11.672, "positions_angstrom": {"Fe": [[3.1, 0.09, 2.72], [4.46, 7.02, 3.09], [1.39, 9.52, 6.04], [8.35, 11.41, 5.94], [9.73, 8.58, 3.49]], "Ir": [[3.83, 5.24, 1.37], [5.59, 2.38, 8.67], [4.18, 2.68, 2.09], [5.02, 10.09, 8.68], [8.05, 8.7, 1.35], [10.54, 0.75, 5.91], [5.97, 5.39, 11.16], [8.02, 6.05, 1.15], [5.08, 7.8, 7.05], [7.65, 11.34, 1.59], [9.01, 11.52, 10.97], [1.58, 10.28, 1.21], [2.72, 5.33, 6.84], [10.29, 6.1, 2.97], [9.64, 7.61, 7.85], [2.43, 10.54, 9.14], [1.45, 0.24, 4.86], [2.15, 3.39, 0.12], [11.1, 2.21, 8.06], [0.2, 4.01, 9.98], [6.34, 10.24, 6.44], [9.65, 11.5, 3.48], [0.37, 7.64, 4.49], [11.52, 2.04, 11.67], [9.01, 3.85, 2.63], [5.46, 5.82, 5.24], [0.92, 5.93, 0.2], [7.59, 9.13, 8.61], [1.83, 6.08, 9.27], [0.07, 9.31, 8.5], [7.98, 8.07, 5.72], [9.84, 11.29, 8.38], [7.59, 3.54, 0.44], [5.0, 0.28, 0.97], [8.03, 5.13, 4.72], [5.76, 3.08, 4.38], [0.36, 8.07, 1.91], [3.3, 1.12, 7.66]], "W": [[0.77, 11.64, 7.42], [7.63, 9.96, 3.89], [10.44, 10.19, 1.09], [1.69, 5.99, 2.84], [6.71, 1.99, 2.27], [4.45, 0.5, 10.02], [2.9, 9.48, 3.78], [2.91, 8.15, 8.29], [11.64, 4.0, 1.88], [5.7, 7.52, 0.83], [9.9, 4.66, 11.55], [9.72, 9.16, 10.16], [4.31, 3.39, 6.63], [6.07, 4.85, 2.5], [6.57, 9.96, 11.17], [8.18, 6.81, 10.17], [6.04, 1.13, 6.39], [2.92, 7.95, 1.38], [1.57, 1.61, 9.62], [3.68, 1.54, 4.84], [9.49, 4.74, 8.44], [5.34, 9.65, 2.16], [0.34, 4.64, 7.5], [7.21, 0.06, 8.89], [7.28, 6.36, 7.61], [9.46, 2.33, 10.14], [7.13, 7.24, 3.33], [2.53, 0.84, 0.28], [1.58, 2.72, 6.14], [4.7, 3.19, 11.2], [1.13, 8.53, 10.85], [3.85, 9.58, 11.21], [1.86, 2.66, 3.1], [2.94, 7.33, 5.28], [10.98, 2.29, 3.93], [0.37, 0.73, 2.11], [3.68, 10.61, 6.31], [8.19, 2.0, 4.6], [0.52, 4.81, 4.78], [7.37, 3.95, 9.53], [10.14, 7.43, 0.49], [10.06, 6.37, 5.62], [8.53, 1.89, 7.5], [5.69, 0.04, 3.96], [3.0, 3.64, 9.15], [0.14, 10.11, 3.66], [0.65, 7.26, 7.04], [3.38, 4.54, 4.24], [5.65, 7.76, 9.69], [5.29, 8.71, 4.69], [5.0, 5.3, 8.5], [0.02, 11.2, 10.64], [11.07, 6.65, 9.72], [10.25, 9.59, 6.02], [9.46, 1.59, 1.51], [9.99, 3.57, 5.96], [6.87, 1.31, 11.13], [3.58, 6.64, 10.89], [6.97, 3.92, 6.71]]}}, "density": {"method": "The volume that VASP's r²SCAN gave after the learned potential's quench.", "known_error": "Against 31 measured amorphous metals it was 3% high on average, and its root-mean-square error in a change was 9%.", "g_per_cm3": 19.2}}